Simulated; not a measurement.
{"formula": "BaBi2", "space_group": "P2_1/m", "property": "plasma frequency and Fermi velocity", "method": {"name": "r²SCAN+rVV10", "program": "The DFT code and BoltzTraP2 26.3.1", "known_error": "In our tests on 28 metals, its plasma frequencies missed the measured ones by 13% in the median and were mostly too high, most of all in the magnets Fe and FeSn, at 1.7 and 2.6 times the measured."}, "notes": ["BoltzTraP2 interpolated the bands from 14994 irreducible k-points. The sums over the Fermi surface are at 300 K, without spin–orbit coupling. The plasma frequency is Drude's, unscreened. All electrons are taken to have one mean free path λ, which isn't calculated. Correlations that make electrons heavier are left out."], "caution": "Some of these results are doubtful; see the notes after them.", "structure": {"cell": {"a": 5.268, "b": 4.604, "c": 9.479, "beta": 102.7}, "sites": [["Ba", "2e", 0.0828, 0.25, 0.207], ["Bi", "2e", 0.4546, 0.25, 0.8871], ["Bi", "2e", 0.6814, 0.25, 0.4776]], "relaxed_in": "r²SCAN+rVV10", "starting_structure": "a calculated one, made by putting other elements into a structure from the Materials Project or the Crystallography Open Database and relaxing it with the learned potential PET-OMat"}, "values": {"plasma_frequency_eV": 1.43, "rms_fermi_velocity_1e5_m_per_s": 4.9, "resistivity_times_mean_free_path_1e-16_ohm_m2": 126, "lowest_plasma_frequency_eV": 0.85, "highest_plasma_frequency_eV": 1.89, "resistivity_times_mean_free_path_along_best_axis_1e-16_ohm_m2": 79.9, "resistivity_times_mean_free_path_along_worst_axis_1e-16_ohm_m2": 274}, "ground_state": {"method": "r²SCAN+rVV10", "program": "dft", "energy_above_hull_meV_per_atom": 0, "magnetic_order": "none"}, "notes_on_the_results": {"notes": ["The plasma frequency is 1.89 eV along b, 1.35 at 12° from a and 0.85 at 12° from the normal to the ab plane, with a root mean square of 1.43. On their own k-mesh, these sums have 0.12 states per eV and atom at the Fermi level.", "The resistivity times λ is 79.9 × 10⁻¹⁶ Ω m² along b, 131 at 14° from a and 274 at 14° from the normal to the ab plane, with a harmonic mean of 126.", "In this method it has few carriers, whose number rests on a slight overlap of the bands, so these figures are only rough.", "The remaining notes are on the crystal's structure and ground state.", "Learned potentials relaxed some other structures of this formula and put them higher, and DFT didn't calculate them, so one may still be lower.", "Spin–orbit coupling takes the ground state's density of states at the Fermi level from 0.12 to 0.20 per eV per atom."]}, "run_times": {"this_property": ["r²SCAN+rVV10 single point with band energies, 16 runs (6 atoms, 224 k-points): from 10 s (bands at 102 k-points) to 51 s (bands at 2,999 k-points) on 16 vCPUs (AMD EPYC), summing to 7.5 min.", "BoltzTraP2, band interpolation and Boltzmann transport, 4 runs (6 atoms, 3 bands): from 2 s (102 irreducible k-points) to 21 s (1,921 irreducible k-points) on 4 vCPUs (Intel Xeon), summing to 28 s.", "BoltzTraP2, band interpolation and Boltzmann transport, 2 runs (6 atoms, 3 bands): 60 s (5,348 irreducible k-points) and 5.1 min (14,994 irreducible k-points) on 32 vCPUs (AMD EPYC).", "Together these used 5.3 vCPU-hours."]}}